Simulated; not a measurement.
{"formula": "Zr3Au2Al", "space_group": "Fd-3m", "property": "electric field gradients and quadrupole couplings", "method": {"name": "r²SCAN", "program": "dft", "known_error": "These runs use's own PAW data, which differ from the ground state's."}, "notes": ["The gradients are for atoms at rest. Vzz is the tensor's principal value of largest size. A coupling is the size of eQVzz/h, for the isotope's tabulated quadrupole moment Q (Stone, IAEA, INDC(NDS)-0833, 2021).", "Spin–orbit coupling is left out, which can move the gradients at and beside Au. In our tests it moved some heavy elements' by next to nothing, and Bi's in Bi₂Se₃ by over half."], "caution": "Some of these results are doubtful; see the notes after them.", "structure": {"origin_choice": 2, "cell": {"a": 12.363}, "sites": [["Zr", "48f", 0.4271, 0.125, 0.125], ["Au", "32e", 0.2126, 0.2126, 0.2126], ["Al", "16c", 0, 0, 0]], "relaxed_in": "r²SCAN", "starting_structure": "a calculated one from the Materials Project"}, "values": {"sites": {"Zr": {"Vzz_1e21_V_per_m2": -8.92, "asymmetry": 0.52, "isotope": "91Zr", "quadrupole_coupling_size_MHz": 38.0, "highest_NQR_line_MHz": 10.9}, "Au": {"Vzz_1e21_V_per_m2": 13.3, "asymmetry": 0.0, "Vzz_axis": "along ⟨111⟩", "isotope": "197Au", "quadrupole_coupling_size_MHz": 176, "highest_NQR_line_MHz": 87.8}, "Al": {"Vzz_1e21_V_per_m2": 0.62, "asymmetry": 0.0, "isotope": "27Al", "quadrupole_coupling_size_MHz": 2.2, "highest_NQR_line_MHz": 0.661}}}, "ground_state": {"method": "r²SCAN", "program": "dft", "energy_above_hull_meV_per_atom": 70, "magnetic_order": "none"}, "notes_on_the_results": {"notes": ["Among the atoms of Au, Vzz lies along 4 different directions.", "By Löwdin's projections in the DFT code, Au's d orbitals hold 9.50 electrons, and dxy + dx²−y² − (dxz + dyz)/2 − dz² is −0.02, with z along the axis of Vzz. These counts move charge from anions to cations, so they compare only between sites with like neighbours, and to about 0.03 electron. A positive imbalance makes Vzz more positive, but uneven p orbitals, which aren't counted, often outweigh it.", "The gradient at Au is less sure than the known error says. Those of linear gold(I) were 11 to 38% too small, and those of square-planar gold(III) up to 1.9 mm/s off, most of all where the measured one is near zero.", "At Zr and Al, a coarser mesh of k-points may change the gradient by up to a quarter, or by 0.04 × 10²¹ V/m² where it is small."]}, "run_times": {"this_property": ["r²SCAN single point with electric field gradients (24 atoms, 432 k-points): 2.0 min on 4 vCPUs (Intel Xeon).", "r²SCAN single point with electric field gradients on a coarser k-mesh as a check (24 atoms, 6×6×6 k-mesh): 1.7 min on 4 vCPUs (Intel Xeon).", "r²SCAN single point (24 atoms, 6×6×6 k-mesh): 48 s on 4 vCPUs (AMD EPYC).", "Together these used 18 vCPU-minutes."]}}